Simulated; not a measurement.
{"film": "amorphous In–Ga–Zn oxide (In:Ga:Zn = 1:1:2)", "defect": "an oxygen vacancy", "method": "Plane-wave PAW DFT in VASP 6.6.1, with the potentials In_d, Ga_d_GW, Zn, O and H, at 450 eV, in a periodic amorphous cell of about 72 metal atoms, made self-consistent at the one k-point (¼, ¼, ¼). Each run begins with a rough one in PBEsol, which in a charged cell gives a BRMIX warning, as it starts from neutral atoms. Every run is a single point at a structure that r²SCAN relaxed in our DFT code, in a cell that a learned potential had quenched. A defect's structure is a minimum from a search about one site. It needn't be the lowest there, nor its charge the stable one. The cell has one defect for about 100 O, and a uniform background cancels any charge. Its O are matched to the perfect film's by the least movement, which also names any vacant site, and a distance from the defect is from the nearest of that site and its H. r²SCAN and LAK are meta-GGAs, and HSE06 is a screened hybrid. A shift is a core electron's binding energy, as XPS sees it, less its element's mean in the perfect cell. An initial-state shift has no hole, and is that of the depth of r²SCAN's 1s level, for the metals too. A shift with the hole comes from the cost in total energy of taking an electron from one atom's O 1s, In 3d, Ga 2p or Zn 2p shell and out of the cell, while the valence electrons relax, without spin, and the atoms and the other core electrons are held. That cost less the 1s level's depth is set against its mean over eight O, or two atoms of that metal, drawn at random from the perfect cell, and the difference is added to the initial-state shift. A defect's cell is aligned with the perfect one on the levels of the half of the atoms that lie furthest from the defect. The atoms described are any hydroxyl's O, the nearest metal to any H on metal and, where electrons are trapped, the nearby metal or pair of metals whose spheres gain most s electrons in r²SCAN. Beside an H, those must also match the metals that hold the electrons in our DFT code. If that leaves no O or no metal, the most changed one is added, which is that within 4 Å whose 1s level the defect moves most, up or down. In, Ga and Zn count as bonded to O within 2.65, 2.35 and 2.5 Å, and to H within 2.45, 2.2 and 2.25, and H to O within 1.3.", "film's_making": "The film is modelled by 8 cubic, periodic and stoichiometric cells of 162 atoms, with no surface and no hydrogen of their own. A learned potential cooled each from a melt, at 30 K/ps from 1,900 to 700 K, at no pressure. Most compositions were cooled more slowly, but those like this one then tend to crystallise. r²SCAN relaxed the cells to zero pressure, though a cube keeps a shear stress of about 1 GPa, and aged them: it put a vacancy (neutral, and +2) or a proton at each O, or a hydride beside each metal atom, relaxed, undid that and relaxed again, and kept any form that was over 0.04 eV lower with no O–O or metal–metal bond. A wider search can still find lower ones. A sputtered or ALD film isn't made so, and its structure may differ.", "known_errors": "An initial-state shift can have the wrong sign beside a defect: in our first 450 or so defects, r²SCAN's hole added 0.4 to 1.0 eV at a hydroxyl, and took 0.3 to 1.0 eV from a metal with trapped electrons, 0.2 ± 0.1 from a hydride's metal and 0.1 ± 0.2 from an O beside a vacancy. Beside a charged defect that was alone, with no free carriers, the shifts would be roughly 0.2 eV higher for each positive charge and lower for each negative one, which can be 100% of them, and that isn't added. The few drawn atoms leave the zero of the shifts with a hole unsure by about 0.04 eV, or 8% of a shift of 0.5 eV. In five defects' cells, a cutoff of 600 eV or four k-points moved r²SCAN's shifts by at most 0.01 eV, or 2% of their mean size. Between gases, such shifts were within about 5% of those of PySCF with all electrons, though each metal had only two or three gases. No larger cell was tried, and no second code has repeated a film.", "lab_check": "Against hydroxyls' measured O 1s shifts in eight crystalline hydroxides and oxyhydroxides, r²SCAN's were 14% (0.16 eV) off on average, mostly too small, which passes our bar of 25%. LAK's and HSE06's were 12% off. In amorphous InGaZnO₄, ZnGa₂O₄ and ZnAl₂O₄, seven separations of O 1s from a metal's line, less the same in that metal's own oxide, were 92% (0.23 eV) off in r²SCAN, which misses that bar, though the sources themselves scatter by 0.1 to 0.3 eV. The shifts of metal–metal bonds in GaSe and InSe had the right sign and were 33% too small, but are too few for a test. No shift at a vacancy or a hydride was checked.", "series": "XPS shifts: oxygen vacancies in amorphous In–Ga–Zn oxide (In:Ga:Zn = 1:1:2)", "cell": {"name": "cell 8, site 130", "atoms_with_no_defect": "In18 Ga18 Zn36 O90", "side_Å": 12.73, "film's_density_g/cm³": 5.67}, "charge": "0", "metals_about_the_vacant_site_in_the_perfect_film": "InGaZn2", "atoms_within_4_Å_of_the_defect_or_described_below,_by_their_numbers_in_this_cell,_xyz_in_Å": "the vacant site: 0.00 0.00 0.00; Ga 29: 0.91 0.22 1.31; In 0: -0.47 -1.54 -0.16; O 84: -1.91 -0.77 -1.54; O 126: 1.10 2.08 1.05; Zn 60: 1.43 0.11 -2.26; O 108: 0.52 -1.60 -2.22; O 125: -0.08 -0.20 2.87; Zn 69: -2.91 0.29 -0.16; O 99: -2.45 -1.58 1.00; Ga 28: 1.14 2.86 -0.58; O 144: -0.58 2.97 -1.27; O 91: 2.64 -0.08 1.97; O 160: 0.24 1.15 -3.28; O 118: -0.15 -3.40 0.80; Zn 52: -1.88 -1.06 2.77; O 139: 3.12 -0.08 -1.63; O 138: -2.90 1.72 1.32; In 6: -1.07 -0.62 -3.46", "atoms": [{"line": "O 1s of atom 144", "is": "the most changed O within 4 Å", "neighbours_(and_how_many_O_each_metal_has)": "Ga at 1.85 Å (4 O), Zn at 1.92 Å (5 O), In at 2.04 Å (5 O)", "from_the_defect_Å": 3.28, "in_the_perfect_film": "Ga at 1.87 Å (4 O), Zn at 2.06 Å (5 O), In at 2.08 Å (5 O), Zn at 2.31 Å (5 O)", "moved_from_there_Å": 0.26, "initial-state_shift_in_r²SCAN_eV": -0.28, "of_which_the_change_from_the_perfect_film_eV": -0.46, "shift_with_the_hole_eV": {"r²SCAN": -0.11, "LAK": -0.1, "HSE06": -0.11}}, {"line": "In 3d of atom 0", "is": "a metal with a share of the trapped electrons", "neighbours": "O at 2.11, 2.14, 2.29 and 2.30 Å; nearest metal Ga at 2.67 Å", "from_the_defect_Å": 1.62, "in_the_perfect_film": "O at 2.07, 2.12, 2.15, 2.22, 2.26 and 2.52 Å; nearest metal Zn at 3.12 Å", "moved_from_there_Å": 0.7, "s_electrons_gained_in_r²SCAN": 0.1, "initial-state_shift_in_r²SCAN_eV": 0.21, "of_which_the_change_from_the_perfect_film_eV": 0.25, "shift_with_the_hole_eV": {"r²SCAN": -0.18, "LAK": -0.22, "HSE06": -0.23}}, {"line": "Ga 2p of atom 29", "is": "a metal with a share of the trapped electrons", "neighbours": "O at 1.88, 1.89 and 1.90 Å; nearest metal In at 2.67 Å", "from_the_defect_Å": 1.61, "in_the_perfect_film": "O at 1.83, 1.84, 1.85 and 1.86 Å; nearest metal Ga at 3.05 Å", "moved_from_there_Å": 0.34, "s_electrons_gained_in_r²SCAN": 0.08, "initial-state_shift_in_r²SCAN_eV": 0.12, "of_which_the_change_from_the_perfect_film_eV": 0.11, "shift_with_the_hole_eV": {"r²SCAN": -0.41, "LAK": -0.46, "HSE06": -0.42}}], "other_atoms_within_4_Å": {"columns": "the atom (and its neighbours), its distance from the defect in Å, its initial-state shift in r²SCAN, and the change in that from the perfect film, in eV", "rows": ["O 84 (In3Zn) 2.57 -0.12 0.15", "O 126 (InGa2) 2.58 0.11 -0.12", "Zn 60 (3 O, was 4 O) 2.68 0.60 0.62", "O 108 (In2Zn2) 2.79 -0.28 0.02", "O 125 (In2GaZn, was InGaZn) 2.88 -0.15 -0.05", "Zn 69 (5 O) 2.93 -0.01 -0.15", "O 99 (In2Zn2, was In2Zn) 3.08 -0.52 0.41", "Ga 28 (4 O) 3.13 0.11 -0.13", "O 91 (Ga2Zn) 3.29 -0.15 -0.21", "O 160 (In2Zn2) 3.48 0.10 0.04", "O 118 (In2Ga) 3.49 -0.07 -0.08", "Zn 52 (4 O) 3.51 -0.37 0.19", "O 139 (GaZn2) 3.52 -0.08 0.19", "O 138 (Zn4) 3.62 0.31 0.02", "In 6 (6 O) 3.68 -0.14 0.08"]}, "initial-state_shifts_in_r²SCAN_of_the_cell's_89_O": {"mean_change_from_the_perfect_film_of_the_11_within_4_Å_eV": -0.01, "greatest_eV": {"here": 0.9, "at_the_same_sites_in_the_perfect_film": 0.78}, "number_over_+0.8_eV": {"here": 1, "at_the_same_sites_in_the_perfect_film": 0}}, "mean_seconds_for_one_hole_on_16_vCPUs,_with_the_last_two_starting_from_r²SCAN's_orbitals": {"the start in PBEsol": 240, "r²SCAN": 412, "LAK": 535, "HSE06": 2617}, "run_times": ["r²SCAN ground state, with core levels and field gradients, in VASP, 2 runs (161 to 162 atoms): 563 to 724 s each on 16 vCPUs (AMD EPYC, Intel Xeon).", "single points with a core hole in r²SCAN, then LAK, then HSE06, in VASP, 3 runs (161 atoms): 3,527 to 4,131 s each on 16 vCPUs (AMD EPYC, Intel Xeon).", "LAK ground state, with core levels and field gradients, in VASP (161 atoms): 510 s on 16 vCPUs (Intel Xeon).", "HSE06 ground state, with core levels and field gradients, in VASP (161 atoms): 4,076 s on 16 vCPUs (AMD EPYC)."]}